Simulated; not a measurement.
{"formula": "CaSc2Ni2", "space_group": "P4/mbm", "property": "electric field gradients and quadrupole couplings", "method": {"name": "r²SCAN", "program": "our DFT code", "known_error": "In our tests on 74 crystals, 83 quadrupole couplings of various elements lay typically 10% from the measured ones, and within 25% four times in five, though small ones can be far off."}, "notes": ["The gradients are for atoms at rest. Vzz is the tensor's principal value of largest size. A coupling is the size of eQVzz/h, for the isotope's tabulated quadrupole moment Q (Stone, IAEA, INDC(NDS)-0833, 2021).", "The gradient at Ni is less sure than the known error says. In our repeats of gradients over 0.3 × 10²¹ V/m² that passed our other checks, our DFT code's and VASP's sizes differed by over a quarter at 17 of 48 sites of Ni and 12 of 44 of Ir, against 4% of all others."], "caution": "Some of these results are doubtful; see the notes after them.", "values": {"sites": {"Ca": {"Vzz_1e21_V_per_m2": 5.07, "asymmetry": 0.0, "isotope": "43Ca", "quadrupole_coupling_size_MHz": 5.0, "highest_NQR_line_MHz": 1.07}, "Sc": {"Vzz_1e21_V_per_m2": 3.08, "asymmetry": 0.03, "Vzz_axis": "at right angles to c", "isotope": "45Sc", "quadrupole_coupling_size_MHz": 16.4, "highest_NQR_line_MHz": 3.52}, "Ni": {"Vzz_1e21_V_per_m2": -3.69, "asymmetry": 0.98, "isotope": "61Ni", "quadrupole_coupling_size_MHz": 14.5, "highest_NQR_line_MHz": 8.31}}}, "structure": {"cell": {"a": 7.596, "c": 3.345}, "sites": [["Ca", "2a", 0, 0, 0], ["Sc", "4h", 0.1449, 0.6449, 0.5], ["Ni", "4g", 0.3688, 0.8688, 0]], "relaxed_in": "r²SCAN", "starting_structure": "a calculated one from the Alexandria database"}, "ground_state": {"method": "r²SCAN", "program": "our DFT code", "energy_above_hull_meV_per_atom": 191, "magnetic_order": "none"}, "notes_on_the_results": {"notes": ["Among the atoms of Sc, Vzz lies along 2 different directions.", "At Ca and Ni, a coarser mesh of k-points may change the gradient by up to a quarter, or by 0.04 × 10²¹ V/m² where it is small.", "Where the asymmetry is near 1, Vzz's sign and axis say little."]}, "run_times": {"this_property": ["Our DFT code, r²SCAN single point with electric field gradients (10 atoms, 2,106 k-points): 38 s on 16 vCPUs (Intel Xeon).", "Our DFT code, r²SCAN single point with electric field gradients (10 atoms, 980 k-points): 45 s on 4 vCPUs (Intel Xeon).", "Together these used 13 vCPU-minutes."]}}